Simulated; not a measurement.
{"formula": "Sr2Au3InAl4", "space_group": "P-4m2", "property": "relaxed structure and formation energy", "method": {"name": "r²SCAN", "program": "our DFT code", "known_error": "On alloys and other crystals with few anions or none in our tests, it missed measured formation enthalpies by 0.05 eV per atom and volumes by 1.5% on average. Its competing phases and elements may have used any of our builds. Put on one zero, their energies agreed within 0.13 meV per atom in nine of ten, but about one magnetic run in fifty ended in another state."}, "notes": ["A learned potential took the relaxation's first steps, and DFT finished it. No distortion of lower symmetry was looked for, except any that an order of spins or orbitals brings, so the crystal may be unstable against one.", "The values with spin–orbit coupling rest on a further run, with no atom moved. All the others leave it out. In our tests on six compounds, our DFT code and VASP differed by 0.01 eV per atom on average in the coupling's effect on the formation energy.", "The hull is built from a list of measured and predicted phases of these elements, in the same method. Most of those were relaxed by a learned potential and then loosely by DFT, which in a few left the potential's cell as it was.", "In our tests the cohesive energies of 22 transition metals missed by 0.4 eV per atom on average, and a compound carries its elements' errors in proportion.", "The states at the Fermi level are averaged over about 0.1 eV.", "A label such as Au1 counts that element's sites, in the structure's order.", "The formation energy is relative to fcc Sr (ferromagnetic in r²SCAN, unlike the real metal; the moments lower that metal by about 8 meV per Sr atom), fcc Au, tetragonal In and fcc Al.", "Our list of phases has no other structure of this formula, so none was compared."], "values": {"formation_energy_eV_per_atom": -0.62, "energy_above_hull_meV_per_atom": 28, "cohesive_energy_eV_per_atom": 3.68, "band_gap_eV": 0.0, "states_at_fermi_level_per_eV_per_atom": 0.42, "unenhanced_sommerfeld_coefficient_mJ_per_K2_per_mol_of_atoms": 0.99, "density_g_per_cm3": 7.51, "volume_Å3_per_atom": 21.86, "magnetic_order": "none", "formation_energy_with_spin_orbit_eV_per_atom": -0.644, "band_gap_with_spin_orbit_eV": 0.0, "states_at_fermi_level_with_spin_orbit_per_eV_per_atom": 0.42, "dimensions_of_bonding": 3, "is_polar": false, "nearest_neighbours_Å": {"Au–Al": 2.55, "In–Al": 2.74, "Sr–Al": 3.38}, "neighbours": {"Sr": "8 Al (4 at 3.38 and 4 at 3.49 Å), 6 Au (4 at 3.43 and 2 at 3.58 Å) and 2 In at 3.58 Å", "Au1": "4 Al at 2.74 Å, 4 In at 3.16 Å and 4 Sr at 3.58 Å [distorted cuboctahedron]", "Au2": "5 Al (1 at 2.55 and 4 at 2.61 Å) and 4 Sr at 3.43 Å", "In": "4 Al at 2.74 Å, 4 Au at 3.16 Å and 4 Sr at 3.58 Å [distorted cuboctahedron]", "Al1 and Al2": "4 Au at 2.61 Å, 4 Al at 3.16 Å and 4 Sr at 3.49 Å", "Al3": "3 Au (1 at 2.55 and 2 at 2.74 Å), 2 In at 2.74 Å and 4 Sr at 3.38 Å"}, "lowest_mixture_of_other_formulas": [{"formula": "Sr4Au9Al13", "space_group": "P-6m2", "share_of_atoms": 0.433, "formation_energy_eV_per_atom": -0.638, "structure_is_by_analogy": true}, {"formula": "SrAu2Al2", "space_group": "I4/mmm", "share_of_atoms": 0.333, "formation_energy_eV_per_atom": -0.701, "structure_is_from": "OQMD"}, {"formula": "SrIn2", "space_group": "P6_3/mmc", "share_of_atoms": 0.15, "formation_energy_eV_per_atom": -0.621, "structure_is_from": "the Materials Project"}, {"formula": "SrAuAl3", "space_group": "I4mm", "share_of_atoms": 0.083, "formation_energy_eV_per_atom": -0.539, "structure_is_by_analogy": true}], "energy_above_that_mixture_meV_per_atom": 28}, "structure": {"cell": {"a": 4.465, "c": 10.965}, "sites": [["Sr", "2g", 0, 0.5, 0.2549], ["Au", "1a", 0, 0, 0], ["Au", "2g", 0, 0.5, 0.6231], ["In", "1b", 0.5, 0.5, 0], ["Al", "1c", 0.5, 0.5, 0.5], ["Al", "1d", 0, 0, 0.5], ["Al", "2g", 0, 0.5, 0.8554]], "relaxed_in": "r²SCAN", "before_relaxation": {"source": "a calculated one from the Alexandria database", "space_group": "P-4m2", "cell": {"a": 4.497, "c": 11.026}, "sites": [["Sr", "2g", 0, 0.5, 0.2552], ["Au", "1a", 0, 0, 0], ["Au", "2g", 0, 0.5, 0.6234], ["In", "1b", 0.5, 0.5, 0], ["Al", "1c", 0.5, 0.5, 0.5], ["Al", "1d", 0, 0, 0.5], ["Al", "2g", 0, 0.5, 0.8554]]}}, "notes_on_the_results": {"notes": ["No lower state came from starting with parallel or opposed spins."]}, "run_times": {"relaxation_and_ground_state": ["The learned potential PET-MAD, first guess at the structure, which DFT may not use (10 atoms): 18 s on 4 vCPUs (AMD EPYC).", "Our DFT code, r²SCAN single point, 11 runs: from 11 s (10 atoms, 144 k-points, light settings) to 38 s (20 atoms, 72 k-points, spin-polarised, light settings) on 4 vCPUs (AMD EPYC), summing to 3.8 min.", "Our DFT code, r²SCAN single point (20 atoms, 72 k-points, spin-polarised, light settings): 22 s on 16 vCPUs (AMD EPYC).", "Our DFT code, r²SCAN relaxation, 2 runs (10 atoms): 14 s (196 k-points, 5 steps) and 16 s (384 k-points, 3 steps) on 16 vCPUs (AMD EPYC).", "Our DFT code, r²SCAN single point with band energies (10 atoms, 196 k-points, bands at 121 k-points): 10 s on 16 vCPUs (AMD EPYC).", "Our DFT code, r²SCAN single point with density of states (10 atoms, 147 k-points, 1,176-point k-mesh for the density of states): 10 s on 16 vCPUs (AMD EPYC).", "Our DFT code, r²SCAN+SOC single point with density of states (10 atoms, 147 k-points, 1,176-point k-mesh for the density of states): 35 s on 16 vCPUs (AMD EPYC).", "Together these used 45 vCPU-minutes."]}}